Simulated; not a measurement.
{"formula": "CoAl", "space_group": "Pm-3m", "property": "the elastic constants, and the bulk, shear and Young's moduli, in HSE06", "method": {"name": "small strains in HSE06, starting from the crystal as relaxed in HSE06", "program": "dft", "run_in": "HSE06", "in_general": "The crystal is relaxed in HSE06, with D3 dispersion if its ground state is in HSE06+D3 or has layers, chains or molecules, and strained slightly along each independent direction, in its magnetic order. Each cell's atoms are relaxed on a coarse k-mesh, and r²SCAN's change of stress on a fine one corrects for that, except in magnetic, correlated or nearly gapless insulators. The moduli are Hill's means at 0 K. The DFT code relaxes the crystal and each strained cell's atoms, and gives the stresses. Our own scripts combine them and fit the constants.", "caveats": ["Those differ slightly, which adds to the error of any difference between the runs, and can by itself fail a check."]}, "caution": "Some of these results are doubtful; see the notes after them.", "values": {"bulk_modulus_in_HSE06_in_GPa": 117, "shear_modulus_in_HSE06_in_GPa": 125, "Young's_modulus_in_HSE06_in_GPa": 277}, "structure": {"cell": {"a": 2.877}, "sites": [["Co", "1a", 0, 0, 0], ["Al", "1b", 0.5, 0.5, 0.5]], "relaxed_in": "HSE06", "starting_structure": "a calculated one from the Open Quantum Materials Database"}, "notes_on_the_results": {"notes": ["The DFT code strained the relaxed crystal in HSE06. Its largest moment is 1.36 μB. Its stresses are corrected for a coarse k-mesh by runs of r²SCAN. r²SCAN has next to no gap there, so that correction is rough. HSE06 is poor for d metals. In a magnetic alloy or element, HSE06 has several states of the d orbitals, and one of lower symmetry may lie below this one. In our tests in HSE06 one did in four of eight such metals, by 0.04 to 0.21 eV per atom.", "Elastic constants in GPa (atoms relaxed under strains of about 2%, averaged over magnetic domains): C₁₁ = 251, C₁₂ = 49.6, C₄₄ = 145.", "A polycrystal, by Hill's mean: bulk modulus 117 GPa, shear modulus 125 GPa, Young's modulus 277 GPa, Poisson's ratio 0.10.", "With 864 k-points on the coarse mesh in place of 512, the bulk and shear moduli are 114 and 123 GPa, and single strains' stiffnesses move by up to 4%.", "Held at the hybrid's lattice and not its own, and with its atoms relaxed, r²SCAN gives a bulk modulus of 140 GPa and a shear modulus of 121 GPa."], "on_the_method": {"caveats": ["The DFT code strained the relaxed crystal in HSE06. Its largest moment is 1.36 μB. Its stresses are corrected for a coarse k-mesh by runs of r²SCAN.", "With 864 k-points on the coarse mesh in place of 512, the bulk and shear moduli are 114 and 123 GPa, and single strains' stiffnesses move by up to 4%.", "r²SCAN has next to no gap there, so that correction is rough. HSE06 is poor for d metals. In a magnetic alloy or element, HSE06 has several states of the d orbitals, and one of lower symmetry may lie below this one. In our tests in HSE06 one did in four of eight such metals, by 0.04 to 0.21 eV per atom."]}}, "run_times": {"this_calculation": ["r²SCAN relaxation in a fixed cell for the elastic constants, 10 runs (4 atoms, 8,100 k-points, spin-polarised, 1 step): 11 to 56 s each on 16 vCPUs, summing to 4.6 min.", "HSE06 relaxation in a fixed cell for the elastic constants, 5 runs (4 atoms, 512 k-points, spin-polarised, 1 step): 91 s to 3.0 min each on 16 vCPUs (AMD EPYC), summing to 11 min.", "r²SCAN single point for the elastic constants, 18 runs (4 atoms, spin-polarised): from 4 s (512 k-points) to 12 s (864 k-points) on 4 vCPUs (AMD EPYC), summing to 2.3 min.", "r²SCAN single point for the elastic constants, 10 runs (4 atoms, 8,100 k-points, spin-polarised): 9 to 24 s each on 16 vCPUs, summing to 2.7 min.", "HSE06 single point for the elastic constants, 4 runs (4 atoms, 864 k-points, spin-polarised): 3.0 to 5.3 min each on 16 vCPUs (AMD EPYC), summing to 16 min.", "Together these used 9.5 vCPU-hours."]}}